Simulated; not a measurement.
{"formula": "CoMnO4", "space_group": "Pmc2_1", "property": "band gap and magnetic moments under pressure", "method": {"name": "r²SCAN+U+rVV10 (U = 2.3 eV on Co and 1.7 eV on Mn), from cells of slightly less and more volume with the shape and atoms relaxed, at 0 K", "program": "dft", "known_error": "In our tests of r²SCAN on nine mostly stiff crystals without moments, the gap's dE/d ln V was on average 1.0 eV from the measured one and its dE/dP 7 meV per GPa, though a soft crystal's error per GPa can be many times that, and those tests say nothing of a magnet's slopes."}, "notes": ["Its molecules, chains or layers are only weakly bound to one another, so the modulus, and any slope per GPa, is rough.", "The remaining notes are on the crystal's structure and ground state.", "In our tests on oxides, the gap in r²SCAN with a U missed measured ones by 0.5 eV on average, and was about as often too wide as too narrow.", "r²SCAN+U+rVV10 can choose the wrong magnetic order, or give one to a crystal that really has none."], "caution": "The crystal's structure or ground state is in some doubt; see the notes after the results.", "values": {"gap_slope_with_pressure_meV_per_GPa": -30.1, "gap_slope_with_log_volume_eV": 1.36, "least_direct_gap_slope_with_log_volume_eV": 1.18, "log_moment_slope_with_log_volume": 0.16, "hydrostatic_bulk_modulus_GPa": 45.1}, "structure": {"cell": {"a": 2.845, "b": 4.896, "c": 8.76}, "sites": [["Co", "2a", 0, 0.1686, 0], ["Mn", "2b", 0.5, 0.3313, 0.5002], ["O", "2a", 0, 0.162, 0.3923], ["O", "2a", 0, 0.4992, 0.1081], ["O", "2b", 0.5, 0.0054, 0.107], ["O", "2b", 0.5, 0.3321, 0.8929]], "relaxed_in": "r²SCAN+U+rVV10 (U = 2.3 eV on Co and 1.7 eV on Mn)", "starting_structure": "a calculated one from the Materials Project"}, "ground_state": {"method": "r²SCAN+U+rVV10", "program": "dft", "energy_above_hull_meV_per_atom": 145, "band_gap_eV": 1.48, "magnetic_order": "ferromagnetic"}, "notes_on_the_results": {"notes": ["With 2% less and more volume (steps of 0.02 in ln V), and the shape and atoms relaxed, in the same magnetic order, the pressure changes by +1.02 and −0.79 GPa, which is a bulk modulus of 45.1 GPa. Each 1% of volume changes a by 0.05%, b by 0.06% and c by 0.89%.", "The r²SCAN+U+rVV10 gap changes by −28 meV when squeezed and by +26 meV when stretched, so dE/d ln V is 1.36 eV and dE/dP is −30.1 meV per GPa.", "The least direct gap changes by −24 meV when squeezed and by +24 meV when stretched, so its dE/d ln V is 1.18 eV and its dE/dP is −26.2 meV per GPa.", "The integral of the spin density's size, which is 0.79 μB per atom, changes by −0.32% when squeezed and by +0.31% when stretched, so d ln m/d ln V is 0.16. The net moment doesn't change.", "The remaining notes are on the crystal's structure and ground state.", "The crystal's relaxation moved far from the starting structure.", "The crystal's relaxation began in space group P2_1 with 12 atoms in the primitive cell, and ended within 0.03 Å of the higher symmetry of space group Pmc2_1.", "Another structure of this formula, one from the Materials Project in space group Cmmm, lies 53 meV per atom below the crystal."]}, "run_times": {"this_property": ["r²SCAN+U+rVV10 relaxation in a fixed cell, 6 runs (12 atoms, 324 k-points, spin-polarised): from 17 s (1 step) to 34 s (4 steps) on 16 vCPUs (AMD EPYC), summing to 2.6 min.", "r²SCAN+U+rVV10 single point with band energies, 3 runs (12 atoms, 324 k-points, bands at 71 k-points, spin-polarised): 17 to 21 s each on 16 vCPUs (AMD EPYC), summing to 59 s.", "Together these used 58 vCPU-minutes."]}}